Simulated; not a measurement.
{"formula": "YInWO6", "space_group": "P4_2nm", "property": "Raman spectrum", "method": {"name": "harmonic modes at Γ, from force constants, Born charges and Raman tensors by perturbation theory in r²SCAN, with Placzek's formula for a powder's areas at 532 nm and 300 K, off resonance", "program": "The DFT code, with our own scripts for the modes, their symmetries and their areas", "known_error": "In our tests on 40 insulators, half of 110 measured Raman lines were met within 1.4%, and nine in ten within 7%; the line of largest area was the one that is measured strongest in 8 of 10 crystals (whose spectra we took from memory), and no efficiency was set against a measured one."}, "notes": ["Strongest means of largest area. Widths aren't calculated, and a narrow line may stand taller.", "Only a few kinds of bond are examined in naming a mode's motion, so it may also stretch others.", "Polar modes are given at their transverse frequencies, with only the Raman area that is scattered within about 15 cm⁻¹ of those. Their longitudinal and oblique waves scatter at other frequencies, and are left out of the lines, the total and the shares.", "Stability away from Γ wasn't calculated.", "The values leave out spin–orbit coupling.", "The remaining notes are on the crystal's structure and ground state.", "The gap in r²SCAN is typically 20 to 30% too narrow, by our tests."], "caution": "Some of these results are doubtful; see the notes after them.", "structure": {"cell": {"a": 4.895, "c": 9.72}, "sites": [["Y", "2a", 0, 0, 0], ["In", "2a", 0, 0, 0.3306], ["W", "2a", 0, 0, 0.6669], ["O", "4c", 0.1806, 0.1806, 0.514], ["O", "4c", 0.1905, 0.1905, 0.8077], ["O", "4c", 0.2213, 0.2213, 0.1706]], "relaxed_in": "r²SCAN", "starting_structure": "a calculated one from the Alexandria database"}, "values": {"lines_allowed_by_symmetry": 34, "strongest_line_cm-1": 834, "strongest_line_percent_of_area": 27, "strongest_line_efficiency_1e-9_per_cm_per_sr": 190, "total_efficiency_1e-9_per_cm_per_sr": 710, "lines": [{"frequency_cm-1": 69, "symmetry": "E", "area_percent_of_strongest": 6, "kinetic_energy_and_motion": "W 55%, Y 26%"}, {"frequency_cm-1": 80, "symmetry": "E", "area_percent_of_strongest": 2, "kinetic_energy_and_motion": "In 46%, Y 42%"}, {"frequency_cm-1": 107, "symmetry": "B1", "area_percent_of_strongest": 2, "kinetic_energy_and_motion": "O 100%; turns WO₆ groups"}, {"frequency_cm-1": 115, "symmetry": "B2", "area_percent_of_strongest": "<1", "kinetic_energy_and_motion": "W 34%, In 33%, Y 27%"}, {"frequency_cm-1": 139, "symmetry": "E", "area_percent_of_strongest": 5, "kinetic_energy_and_motion": "O 52%, Y 22%, In 17%"}, {"frequency_cm-1": 171, "symmetry": "E", "area_percent_of_strongest": 11, "kinetic_energy_and_motion": "In 63%, Y 22%"}, {"frequency_cm-1": 201, "symmetry": "B2", "area_percent_of_strongest": "<1", "kinetic_energy_and_motion": "W 50%, In 31%; shifts WO₆ groups"}, {"frequency_cm-1": 223, "symmetry": "E", "area_percent_of_strongest": "<1", "kinetic_energy_and_motion": "Y 38%, O 25%, W 21%"}, {"frequency_cm-1": 229, "symmetry": "A1", "area_percent_of_strongest": "<1", "kinetic_energy_and_motion": "In 67%, Y 26%"}, {"frequency_cm-1": 246, "symmetry": "E", "area_percent_of_strongest": 3, "kinetic_energy_and_motion": "O 61%, W 27%"}, {"frequency_cm-1": 246, "symmetry": "A1", "area_percent_of_strongest": 5, "kinetic_energy_and_motion": "Y 56%, W 27%"}, {"frequency_cm-1": 250, "symmetry": "B2", "area_percent_of_strongest": "<1", "kinetic_energy_and_motion": "Y 59%, In 30%"}, {"frequency_cm-1": 259, "symmetry": "E", "area_percent_of_strongest": "<1", "kinetic_energy_and_motion": "O 81%"}, {"frequency_cm-1": 277, "symmetry": "B1", "area_percent_of_strongest": "<1", "kinetic_energy_and_motion": "O 100%; bends WO₆ groups"}, {"frequency_cm-1": 288, "symmetry": "E", "area_percent_of_strongest": "<1", "kinetic_energy_and_motion": "O 56%, W 25%; bends WO₆ groups"}, {"frequency_cm-1": 329, "symmetry": "A1", "area_percent_of_strongest": 14, "kinetic_energy_and_motion": "O 71%, W 29%; bends WO₆ groups"}, {"frequency_cm-1": 362, "symmetry": "E", "area_percent_of_strongest": 39, "kinetic_energy_and_motion": "O 92%; turns WO₆ groups"}, {"frequency_cm-1": 398, "symmetry": "E", "area_percent_of_strongest": 6, "kinetic_energy_and_motion": "O 96%; bends WO₆ groups"}, {"frequency_cm-1": 401, "symmetry": "B1", "area_percent_of_strongest": 18, "kinetic_energy_and_motion": "O 100%; bends WO₆ groups"}, {"frequency_cm-1": 409, "symmetry": "B2", "area_percent_of_strongest": 3, "kinetic_energy_and_motion": "O 93%; bends WO₆ groups"}, {"frequency_cm-1": 447, "symmetry": "E", "area_percent_of_strongest": 23, "kinetic_energy_and_motion": "O 98%; bends WO₆ groups"}, {"frequency_cm-1": 462, "symmetry": "A1", "area_percent_of_strongest": 51, "kinetic_energy_and_motion": "O 100%; bends WO₆ groups"}, {"frequency_cm-1": 493, "symmetry": "E", "area_percent_of_strongest": "<1", "kinetic_energy_and_motion": "O 97%; stretches W–O antisymmetrically"}, {"frequency_cm-1": 508, "symmetry": "B2", "area_percent_of_strongest": "<1", "kinetic_energy_and_motion": "O 93%; bends WO₆ groups"}, {"frequency_cm-1": 517, "symmetry": "E", "area_percent_of_strongest": 5, "kinetic_energy_and_motion": "O 98%; stretches W–O antisymmetrically"}, {"frequency_cm-1": 518, "symmetry": "A1", "area_percent_of_strongest": 30, "kinetic_energy_and_motion": "O 99%; bends WO₆ groups"}, {"frequency_cm-1": 587, "symmetry": "B2", "area_percent_of_strongest": 8, "kinetic_energy_and_motion": "O 97%; bends WO₆ groups"}, {"frequency_cm-1": 596, "symmetry": "A1", "area_percent_of_strongest": 22, "kinetic_energy_and_motion": "O 100%; stretches W–O antisymmetrically"}, {"frequency_cm-1": 617, "symmetry": "B2", "area_percent_of_strongest": 4, "kinetic_energy_and_motion": "O 96%; stretches W–O antisymmetrically"}, {"frequency_cm-1": 624, "symmetry": "E", "area_percent_of_strongest": 2, "kinetic_energy_and_motion": "O 97%; stretches W–O antisymmetrically"}, {"frequency_cm-1": 656, "symmetry": "A1", "area_percent_of_strongest": 7, "kinetic_energy_and_motion": "O 99%; bends WO₆ groups"}, {"frequency_cm-1": 733, "symmetry": "B2", "area_percent_of_strongest": 2, "kinetic_energy_and_motion": "O 91%; stretches W–O antisymmetrically"}, {"frequency_cm-1": 834, "symmetry": "A1", "area_percent_of_strongest": 100, "kinetic_energy_and_motion": "O 100%; stretches W–O symmetrically"}, {"frequency_cm-1": 844, "symmetry": "B2", "area_percent_of_strongest": "<1", "kinetic_energy_and_motion": "O 99%; stretches W–O symmetrically"}], "optical_modes_by_where_symmetry_allows_them": {"Raman": "3B1 + 9B2", "Raman and infrared": "8A1 + 14E", "neither Raman nor infrared": "3A2"}, "mean_electronic_permittivity": 4.68}, "ground_state": {"method": "r²SCAN", "program": "dft", "energy_above_hull_meV_per_atom": 68, "magnetic_order": "none"}, "notes_on_the_results": {"notes": ["In the vibration at 834 cm⁻¹, with the largest move of an atom taken as 0.1 Å, the first-order changes of length include +0.09 to +0.10 Å for W–O (1.90 to 1.94 Å long, and changing most at 1.90), −0.09 to −0.01 Å for In–O (2.15 to 2.18 Å long, and changing most at 2.15) and −0.07 to 0.00 Å for Y–O (2.21 to 2.29 Å long, and changing most at 2.21).", "For the three strongest lines, the sites with at least 15% of the kinetic energy are: O2 (38%), O3 (32%) and O1 (30%) in the A1 line at 834 cm⁻¹; O3 (73%) and O1 (17%) in the A1 line at 462 cm⁻¹; O2 (47%) and O1 (44%) in the E line at 362 cm⁻¹. An element's sites are numbered in the structure's order.", "With a least direct gap of only 2.84 eV in r²SCAN, the Raman strengths are rough, and in our test a gap of 1.2 eV gave ZnO the wrong strongest line. They grow fast as a gap narrows, so any error in the gap shows in them, and a laser of 2.33 eV that is near the real gap, or above it, gives other strengths, by resonance."]}, "run_times": {"this_property": ["r²SCAN DFPT Γ-point phonons, permittivity and Born charges with their ground state (18 atoms, 64 k-points, further k-points of its own for the field's response): 37 s on 16 vCPUs (AMD EPYC).", "r²SCAN DFPT Raman tensors and χ⁽²⁾ with their ground state (18 atoms, 75 k-points, further k-points of its own for the field's response): 36 s on 16 vCPUs (AMD EPYC).", "Together these used 19 vCPU-minutes."]}}